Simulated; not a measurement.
{"formula": "AgAuBi6", "space_group": "R-3", "property": "Mössbauer parameters", "of": {"nucleus": "197Au"}, "method": {"name": "r²SCAN+rVV10", "program": "dft", "known_error": "Those of linear gold(I) were 11 to 38% too small, and those of square-planar gold(III) up to 1.9 mm/s off, most of all where the measured one is near zero."}, "notes": ["Spin–orbit coupling is left out, which can move the gradients at and beside Au and Bi. In our tests it moved some heavy elements' by next to nothing, and Bi's in Bi₂Se₃ by over half.", "The line was fitted to shifts from −1.47 to +2.45 mm/s, so one outside that range may be further off."], "values": {"sites": {"Au": {"isomer_shift_mm_per_s": null, "quadrupole_splitting_mm_per_s": 1.25, "Vzz_1e21_V_per_m2": 11.8, "asymmetry": 0, "Vzz_axis": "along c"}}}, "structure": {"cell": {"a": 7.176, "c": 15.365}, "sites": [["Ag", "3a", 0, 0, 0], ["Au", "3b", 0, 0, 0.5], ["Bi", "18f", 0.0042, 0.2808, 0.2506]], "relaxed_in": "r²SCAN+rVV10", "starting_structure": "a calculated one from the Alexandria database"}, "ground_state": {"method": "r²SCAN+rVV10", "program": "dft", "energy_above_hull_meV_per_atom": 126, "magnetic_order": "none"}, "notes_on_the_results": {"notes": ["The parameters are for atoms at rest. Velocities are for the γ ray of 77.3 keV. The splitting has the sign of eQVzz, for the ground level's tabulated quadrupole moment Q of +547 mb (Stone, IAEA, INDC(NDS)-0833, 2021).", "At Au the isomer shift comes out as +3.11 mm/s.", "By Löwdin's projections in the DFT code, Au's d orbitals hold 9.63 electrons, and dxy + dx²−y² − (dxz + dyz)/2 − dz² is −0.07, with z along the axis of Vzz. These counts move charge from anions to cations, so they compare only between sites with like neighbours, and to about 0.03 electron. A positive imbalance makes Vzz more positive, but uneven p orbitals, which aren't counted, often outweigh it.", "The isomer shift is against a source in Pt, from the density at the nucleus by a straight line that is fitted to the measured shifts of 12 sites. It misses those by nearly a fifth of their range, so the shift isn't given as a value."]}, "run_times": {"this_property": ["r²SCAN+rVV10 single point with electric field gradients (8 atoms, 13×13×13 k-mesh): 42 s on 16 vCPUs (Intel Xeon).", "r²SCAN+rVV10 single point with electric field gradients on a coarser k-mesh as a check (8 atoms, 10×10×10 k-mesh): 2.7 min on 4 vCPUs (Intel Xeon).", "r²SCAN+rVV10 single point (8 atoms, 448 k-points): 16 s on 16 vCPUs (AMD EPYC).", "Together these used 26 vCPU-minutes."]}}